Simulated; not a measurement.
{"material": "Cu(111) on Ni₂B(101) (CuAl₂ structure)", "family": "metal films on borides", "design": {"metal": "Cu(111)", "substrate": "Ni2B(101)"}, "interface": "Cu(111) on Ni₂B(101) (CuAl₂ structure)", "metal_structure": "fcc", "model": "A clean film on a clean face, at 0 K. It is strained to a common cell with at least six of its atoms to a layer, and never to a smaller one or a multiple of that, even where the two lattices match, so it usually meets the face at many different sites. The work of adhesion is the work to part them, or twice the metal's surface energy if that is less. The contact angle follows from it by the Young–Dupré equation.", "method": "r²SCAN+rVV10 with PAW at 450 eV, in the DFT code. The learned potential PET-MAD searched for the face's reconstruction and the film's placing, and DFT relaxed the lowest that it found, with the ceramic's lower half held and the film's outer layers rigid. There is no dipole correction. Each material's crystal and surface energy, and an insulator's band edges, were calculated once beforehand, and aren't among this design's timed runs.", "check_against_measurements": {"summary": "The work of adhesion was compared with published wetting, mostly read at second hand (Samsonov 1973, Passerone 2006 and 2007, and others). Nearly all is of liquid drops, whose works were divided by 0.78, the median ratio of the liquids' measured tensions to the calculated surface energies. On 18 pairs, changes were 1.21 J/m² off, against 1.36 for predicting none. All 18 were calculated to wet fully, though 13 were measured at over 90°, perhaps on oxidised faces. Each value is then twice the metal's surface energy, whatever the substrate. With one disputed pair, Cu on TiB₂, the method is no better than predicting no change. The height is unchecked. Those pairs are all on TiB₂, ZrB₂ and HfB₂, so the other borides are unchecked, as are films of Sb, Bi and compounds.", "properties": {"work of adhesion": {"bar": "missed, with an error in a change of 1.21 J/m² where at most 0.45 was allowed, and 55% of signs right where 80% were needed", "least_change_taken_as_resolved": "1.3 J/m²"}}}, "work_of_adhesion_J_per_m2": 3.59, "work_to_part_J_per_m2": 3.59, "work_to_part_before_sides_relax_J_per_m2": 3.91, "work_to_part_by_PET_MAD_J_per_m2": 2.98, "given_back_as_sides_relax_J_per_m2": {"film": 0.24, "ceramic": 0.08}, "contact_angle_degrees": 21, "metal_surface_energy_J_per_m2": 1.85, "ceramic_surface_energy_mean_of_both_faces_J_per_m2": 2.85, "first_layer_above_highest_ceramic_atom_angstrom": 1.84, "first_layer_to_nearest_ceramic_atom": {"Cu–Ni": {"least_angstrom": 2.25, "mean_angstrom": 2.4, "film_atoms": 12, "film_atoms_near_the_least": 11, "near_means_within_angstrom": 0.35}, "Cu–B": {"least_angstrom": 2.06, "mean_angstrom": 2.61, "film_atoms": 12, "film_atoms_near_the_least": 5, "near_means_within_angstrom": 0.35}}, "in_the_top_angstrom_of_a_cell_of_the_bare_face": "2 Ni and 1 B", "area_angstrom2": 63.6, "film_principal_strains": [-0.0113, -0.0232], "angle_as_laid_between_film_shortest_in_plane_bond_and_face_shortest_repeat_degrees": 7.6, "k_mesh": [5, 2, 1], "crystals": ["Ni₂B is indexed in I4/mcm, with a = 4.919 Å, c = 4.199 Å, as DFT relaxed it. It started from the Crystallography Open Database's entry 1511265, which PET-MAD relaxed first."], "structure_relaxed_by_PET_MAD": {"cell_angstrom": [[2.978, 3.915, 0.0], [-10.296, 7.831, 0.0], [0.0, 0.0, 27.547]], "elements": ["Ni", "Ni", "Ni", "Ni", "B", "B", "B", "B", "Ni", "Ni", "Ni", "Ni", "Ni", "Ni", "Ni", "Ni", "B", "B", "B", "B", "Ni", "Ni", "Ni", "Ni", "Ni", "Ni", "Ni", "Ni", "B", "B", "B", "B", "Ni", "Ni", "Ni", "Ni", "Ni", "Ni", "Ni", "Ni", "B", "B", "B", "B", "Ni", "Ni", "Ni", "Ni", "Ni", "Ni", "Ni", "Ni", "B", "B", "B", "B", "Ni", "Ni", "Ni", "Ni", "Ni", "Ni", "Ni", "Ni", "B", "B", "B", "B", "Ni", "Ni", "Ni", "Ni", "Cu", "Cu", "Cu", "Cu", "Cu", "Cu", "Cu", "Cu", "Cu", "Cu", "Cu", "Cu", "Cu", "Cu", "Cu", "Cu", "Cu", "Cu", "Cu", "Cu", "Cu", "Cu", "Cu", "Cu", "Cu", "Cu", "Cu", "Cu", "Cu", "Cu", "Cu", "Cu", "Cu", "Cu", "Cu", "Cu", "Cu", "Cu", "Cu", "Cu", "Cu", "Cu", "Cu", "Cu", "Cu", "Cu", "Cu", "Cu"], "positions_angstrom": [[-2.849, 7.312, 5.5], [-6.912, 7.312, 5.5], [2.299, 3.397, 5.5], [-1.764, 3.397, 5.5], [-4.889, 6.822, 5.764], [-8.952, 6.822, 5.764], [0.259, 2.906, 5.764], [-3.804, 2.906, 5.764], [-3.89, 4.948, 5.913], [-4.975, 8.863, 5.913], [-9.038, 8.863, 5.913], [0.173, 4.948, 5.913], [-1.871, 5.538, 6.981], [-5.934, 5.538, 6.981], [-7.019, 9.453, 6.981], [-0.786, 1.622, 6.981], [-5.967, 7.643, 7.244], [-10.03, 7.643, 7.244], [-0.819, 3.727, 7.244], [-4.882, 3.727, 7.244], [-3.939, 7.116, 7.56], [-8.002, 7.116, 7.56], [1.209, 3.201, 7.56], [-2.854, 3.201, 7.56], [-3.942, 5.039, 8.609], [-5.027, 8.955, 8.609], [-9.09, 8.955, 8.609], [0.121, 5.039, 8.609], [-1.905, 4.539, 8.866], [-5.968, 4.539, 8.866], [-7.053, 8.454, 8.866], [-0.82, 0.624, 8.866], [-1.963, 6.631, 9.126], [-6.026, 6.631, 9.126], [-7.111, 10.546, 9.126], [-0.878, 2.716, 9.126], [-4.021, 7.18, 10.212], [-8.085, 7.194, 10.234], [1.135, 3.286, 10.235], [-2.93, 3.292, 10.221], [-2.998, 5.377, 10.485], [-7.06, 5.349, 10.455], [-8.14, 9.286, 10.482], [-1.899, 1.465, 10.482], [-5.032, 4.853, 10.727], [-6.111, 8.773, 10.734], [0.137, 0.959, 10.743], [-0.957, 4.889, 10.738], [-2.056, 6.706, 11.822], [-6.141, 6.68, 11.771], [-7.182, 10.61, 11.791], [-0.923, 2.813, 11.786], [-4.148, 6.169, 12.113], [-5.214, 10.086, 12.126], [1.063, 2.299, 12.159], [-0.019, 6.22, 12.077], [-3.092, 4.404, 12.36], [-4.135, 8.286, 12.342], [-8.225, 8.308, 12.391], [1.056, 4.42, 12.369], [-5.16, 4.901, 13.6], [-6.174, 8.825, 13.515], [0.061, 1.144, 13.582], [-1.005, 5.029, 13.465], [-5.188, 6.974, 13.545], [-6.243, 10.969, 13.722], [-0.018, 3.178, 13.668], [-1.16, 7.06, 13.737], [-3.185, 6.429, 13.884], [-7.23, 6.514, 13.865], [-8.208, 10.522, 13.899], [-2.068, 2.745, 13.83], [-9.492, 12.315, 15.219], [-7.995, 14.266, 15.774], [-10.574, 14.542, 15.834], [-12.906, 15.047, 15.969], [-9.064, 16.516, 15.759], [-11.428, 16.96, 15.846], [-13.86, 17.255, 15.877], [-16.341, 17.662, 15.716], [-12.401, 19.245, 15.554], [-14.859, 19.648, 15.788], [-7.097, 11.978, 15.82], [-5.638, 13.952, 16.067], [-8.4, 11.51, 17.934], [-6.93, 13.434, 17.973], [-9.36, 13.756, 17.843], [-11.823, 14.061, 17.938], [-7.859, 15.722, 17.823], [-10.334, 16.032, 17.895], [-12.776, 16.406, 17.968], [-15.244, 16.718, 17.849], [-11.314, 18.363, 17.902], [-13.751, 18.696, 17.872], [-16.205, 19.014, 17.881], [-14.693, 20.964, 17.942], [-7.254, 10.628, 19.991], [-5.765, 12.586, 19.991], [-8.226, 12.912, 19.991], [-10.686, 13.238, 19.991], [-6.737, 14.87, 19.991], [-9.197, 15.196, 19.991], [-11.658, 15.522, 19.991], [-14.118, 15.848, 19.991], [-10.169, 17.48, 19.991], [-12.629, 17.806, 19.991], [-15.09, 18.132, 19.991], [-13.601, 20.09, 19.991], [-9.542, 12.368, 22.047], [-8.053, 14.326, 22.047], [-10.514, 14.652, 22.047], [-12.974, 14.978, 22.047], [-9.025, 16.61, 22.047], [-11.485, 16.936, 22.047], [-13.946, 17.262, 22.047], [-16.406, 17.588, 22.047], [-12.457, 19.22, 22.047], [-14.917, 19.546, 22.047], [-7.082, 12.042, 22.047], [-5.593, 14.0, 22.047]]}, "structure_relaxed_by_DFT": {"cell_angstrom": [[2.978, 3.915, 0.0], [-10.296, 7.831, 0.0], [0.0, 0.0, 27.547]], "elements": ["Ni", "Ni", "Ni", "Ni", "B", "B", "B", "B", "Ni", "Ni", "Ni", "Ni", "Ni", "Ni", "Ni", "Ni", "B", "B", "B", "B", "Ni", "Ni", "Ni", "Ni", "Ni", "Ni", "Ni", "Ni", "B", "B", "B", "B", "Ni", "Ni", "Ni", "Ni", "Ni", "Ni", "Ni", "Ni", "B", "B", "B", "B", "Ni", "Ni", "Ni", "Ni", "Ni", "Ni", "Ni", "Ni", "B", "B", "B", "B", "Ni", "Ni", "Ni", "Ni", "Ni", "Ni", "Ni", "Ni", "B", "B", "B", "B", "Ni", "Ni", "Ni", "Ni", "Cu", "Cu", "Cu", "Cu", "Cu", "Cu", "Cu", "Cu", "Cu", "Cu", "Cu", "Cu", "Cu", "Cu", "Cu", "Cu", "Cu", "Cu", "Cu", "Cu", "Cu", "Cu", "Cu", "Cu", "Cu", "Cu", "Cu", "Cu", "Cu", "Cu", "Cu", "Cu", "Cu", "Cu", "Cu", "Cu", "Cu", "Cu", "Cu", "Cu", "Cu", "Cu", "Cu", "Cu", "Cu", "Cu", "Cu", "Cu"], "positions_angstrom": [[-2.849, 7.312, 5.5], [-6.912, 7.312, 5.5], [2.299, 3.397, 5.5], [-1.764, 3.397, 5.5], [-4.889, 6.822, 5.764], [-8.952, 6.822, 5.764], [0.259, 2.906, 5.764], [-3.804, 2.906, 5.764], [-3.89, 4.948, 5.913], [-4.975, 8.863, 5.913], [-9.038, 8.863, 5.913], [0.173, 4.948, 5.913], [-1.871, 5.538, 6.981], [-5.934, 5.538, 6.981], [-7.019, 9.453, 6.981], [-0.786, 1.622, 6.981], [-5.967, 7.643, 7.244], [-10.03, 7.643, 7.244], [-0.819, 3.727, 7.244], [-4.882, 3.727, 7.244], [-3.939, 7.116, 7.56], [-8.002, 7.116, 7.56], [1.209, 3.201, 7.56], [-2.854, 3.201, 7.56], [-3.942, 5.039, 8.609], [-5.027, 8.955, 8.609], [-9.09, 8.955, 8.609], [0.121, 5.039, 8.609], [-1.905, 4.539, 8.866], [-5.968, 4.539, 8.866], [-7.053, 8.454, 8.866], [-0.82, 0.624, 8.866], [-1.963, 6.631, 9.126], [-6.026, 6.631, 9.126], [-7.111, 10.546, 9.126], [-0.878, 2.716, 9.126], [-4.027, 7.179, 10.197], [-8.086, 7.199, 10.216], [1.131, 3.288, 10.22], [-2.932, 3.29, 10.208], [-3.0, 5.372, 10.474], [-7.06, 5.347, 10.441], [-8.139, 9.291, 10.477], [-1.895, 1.461, 10.467], [-5.026, 4.846, 10.72], [-6.104, 8.773, 10.732], [0.143, 0.959, 10.739], [-0.952, 4.884, 10.733], [-2.055, 6.703, 11.798], [-6.131, 6.678, 11.741], [-7.17, 10.617, 11.774], [-0.916, 2.812, 11.766], [-4.117, 6.159, 12.064], [-5.186, 10.088, 12.08], [1.086, 2.294, 12.109], [-0.005, 6.206, 12.041], [-3.074, 4.385, 12.339], [-4.106, 8.274, 12.318], [-8.197, 8.297, 12.365], [1.08, 4.408, 12.352], [-5.132, 4.881, 13.576], [-6.144, 8.812, 13.459], [0.092, 1.127, 13.537], [-0.992, 4.997, 13.416], [-5.163, 6.954, 13.475], [-6.215, 10.946, 13.661], [0.003, 3.152, 13.614], [-1.137, 7.023, 13.66], [-3.172, 6.4, 13.854], [-7.202, 6.494, 13.832], [-8.18, 10.495, 13.866], [-2.058, 2.705, 13.796], [-9.491, 12.289, 15.164], [-7.985, 14.252, 15.714], [-10.568, 14.528, 15.776], [-12.902, 15.03, 15.918], [-9.059, 16.503, 15.69], [-11.423, 16.942, 15.797], [-13.859, 17.226, 15.823], [-16.337, 17.649, 15.648], [-12.401, 19.223, 15.462], [-14.861, 19.64, 15.716], [-7.094, 11.966, 15.758], [-5.633, 13.938, 16.02], [-8.398, 11.511, 17.866], [-6.925, 13.431, 17.911], [-9.358, 13.754, 17.779], [-11.819, 14.059, 17.875], [-7.853, 15.718, 17.758], [-10.33, 16.029, 17.834], [-12.775, 16.397, 17.905], [-15.247, 16.711, 17.784], [-11.316, 18.357, 17.835], [-13.749, 18.689, 17.798], [-16.204, 19.008, 17.814], [-14.691, 20.956, 17.879], [-7.251, 10.63, 19.914], [-5.762, 12.588, 19.914], [-8.223, 12.914, 19.914], [-10.683, 13.24, 19.914], [-6.734, 14.872, 19.914], [-9.194, 15.198, 19.914], [-11.655, 15.524, 19.914], [-14.115, 15.85, 19.914], [-10.166, 17.482, 19.914], [-12.626, 17.808, 19.914], [-15.087, 18.134, 19.914], [-13.598, 20.092, 19.914], [-9.539, 12.37, 21.97], [-8.05, 14.328, 21.97], [-10.511, 14.654, 21.97], [-12.971, 14.98, 21.97], [-9.022, 16.612, 21.97], [-11.482, 16.938, 21.97], [-13.943, 17.264, 21.97], [-16.403, 17.59, 21.97], [-12.454, 19.222, 21.97], [-14.914, 19.548, 21.97], [-7.079, 12.044, 21.97], [-5.59, 14.002, 21.97]]}, "run_times": ["search of a film's placings with PET-MAD (120 atoms): 71 s on 16 vCPUs (Intel Xeon).", "r²SCAN+rVV10 relaxation of a slab, 5 runs (48 to 120 atoms): 44 to 441 s each on 16 vCPUs (AMD EPYC, Intel Xeon)."]}